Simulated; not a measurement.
{"material": "amorphous SiO₂/largely crystalline HfO₂ with an oxide layer of La", "family": "dipole layers between amorphous silica and largely crystalline hafnia", "design": {"dopant": "La", "codopant": null, "share": 50}, "added_cations_1e14_per_cm2": {"La": 7.26}, "method": "Learned potentials made this structure. NEP89 quenched the two films, and PET-MAD relaxed them, and then, with every mass set to 25 u, melted the middle of the stack at 5000 K, held it at 3200 K for 4.5 ps, cooled it to 1400 K in 9 ps and then to 100 K, and relaxed it. r²SCAN at 500 eV (PAW, Γ point, dipole correction) then relaxed it for up to 12 steps, towards 0.12 eV/Å. Atoms tagged 0 stayed where the potentials put them, and those tagged 2 moved as one body. The undoped stacks' and crystalline oxides' values were calculated beforehand in the DFT code, with the same PAW files. A threshold shift is the vacuum step of a blank, which is the same stack with a layer of HfO₂, less this stack's.", "check_against_measurements": "This method missed its check: for six elements, differences between mean shifts were 0.32 V off, where 0.25 was allowed and predicting no change gives 0.44. That supports a large change's direction, and not its size. The other quantities are unchecked.", "limits": "There is no silicon channel, gate metal or fixed charge, and the layer was put at the interface by hand. The potentials have no explicit long-range electrostatics. PET-MAD's energies favour large dipoles more than r²SCAN's do, so it probably exaggerates differences between layers. The slab's free faces can set its gap. The melt's height is fixed by an assumed volume for each oxide, which the added thickness mostly repeats.", "note": "This is one small glass. Its step scatters from glass to glass by 0.6 to 1.2 V, depending on the layer, so only the mean of many is a prediction. A state's shares are as the DFT code divides it among the atoms, and another division would give other shares.", "zero_of_the_shifts": "The blank only adds HfO₂ to HfO₂, which should shift nothing, yet its vacuum step lies 0.26 ± 0.05 V from that of the stack with no layer, for an unknown cause. So the zero of these shifts is unsure by about that much, and those from the blank were mostly more negative than the measured ones.", "threshold_shift_of_all_cells_V": {"mean": -0.573, "standard_error": 0.06, "cells": 127, "mean_from_the_stack_with_no_layer": -0.309}, "r2SCAN": {"vacuum_step_hafnia_less_silica_eV": -0.988, "slab_gap_eV": 4.308, "highest_filled_state_shares": {"Si": 0.02, "O": 0.95, "Hf": 0.0, "La": 0.02}, "lowest_empty_state_shares": {"Si": 0.0, "O": 0.39, "Hf": 0.61, "La": 0.0}, "threshold_shift_V": -0.416, "largest_force_left_eV_per_angstrom": 0.181, "dopants": {"La": {"effective_coordination_number": 5.39, "oxygen_bond_angstrom": 2.449, "share_of_its_oxygens_on_Si": 0.41, "share_of_its_oxygens_on_Hf": 0.62}}, "Si_O_Si_bridges": 42, "oxygens_on_one_Si": 12, "O_O_bonds": 0}, "structure_from_the_learned_potentials": {"cell_angstrom": [10.5, 10.5, 29.0], "elements": "Si O Si O O Si Si O Si O O O O Si O Si O O O O Si O Si O O Si Si Si O O O O Si O O Si O O O Si O O O Si O Si O O O O O O O Si Si O O O O O O O Si Si Si O Si O O Si O O O Hf O O O Hf Hf O Hf O O O O O O O O O O Hf O O O Hf O O O Hf O O O O O Hf O O O Hf O Hf O Hf Hf O Hf O O O O O Hf Hf O Hf Hf O O O Hf O Hf Hf O O Hf O O O Hf O Hf Hf O O O La La La O O O La O La La La O O O La O O", "tags": "00001100011011111111101000011110101011010100110101001100111000000000110012211121221212212221111111212211222122122122121112221111221221122122211111111111111111111111", "positions_angstrom": [[4.75, 7.036, 8.453], [2.42, 5.132, 5.707], [0.911, 1.338, 5.972], [9.968, 1.146, 5.203], [5.839, 2.974, 11.634], [7.282, 5.604, 9.077], [4.015, 5.354, 6.085], [6.361, 6.863, 8.663], [9.177, 10.267, 5.636], [10.229, 8.406, 9.57], [6.251, 8.928, 10.888], [8.077, 5.046, 7.806], [0.765, 5.341, 14.57], [5.148, 10.071, 10.884], [6.387, 4.381, 9.638], [1.116, 0.023, 15.657], [2.513, 4.84, 10.356], [1.134, 9.866, 11.175], [4.859, 0.4, 9.47], [2.278, 8.595, 9.189], [1.414, 4.711, 9.165], [4.184, 5.686, 7.694], [2.328, 8.852, 10.803], [8.884, 2.545, 7.918], [4.571, 6.675, 5.297], [6.017, 2.934, 6.06], [1.333, 4.062, 6.301], [5.653, 1.942, 12.868], [2.162, 7.358, 11.469], [9.654, 3.326, 13.954], [3.691, 9.471, 11.345], [9.097, 10.41, 7.276], [9.391, 4.635, 10.8], [2.568, 8.235, 5.316], [5.446, 0.49, 12.198], [8.727, 3.839, 6.944], [9.1, 9.67, 11.743], [6.963, 1.683, 9.577], [7.56, 3.459, 5.855], [9.885, 4.894, 13.753], [10.188, 4.301, 6.307], [4.41, 2.412, 13.793], [1.618, 2.688, 5.466], [0.97, 7.788, 8.669], [1.07, 6.216, 8.732], [10.128, 9.757, 10.529], [4.386, 8.223, 7.393], [10.145, 5.138, 12.118], [6.209, 0.022, 7.312], [9.813, 0.616, 9.668], [0.701, 8.116, 7.134], [10.209, 9.089, 5.116], [0.019, 4.127, 9.748], [3.232, 6.147, 11.086], [6.171, 10.5, 5.682], [0.667, 1.459, 7.572], [8.42, 5.883, 10.253], [3.829, 5.617, 12.477], [4.192, 6.881, 9.975], [5.818, 1.536, 5.22], [7.659, 10.104, 5.106], [1.819, 3.884, 7.822], [4.148, 8.184, 5.77], [5.887, 1.155, 8.421], [1.2, 8.951, 5.83], [4.926, 4.071, 5.667], [9.696, 1.158, 8.162], [5.078, 9.391, 5.18], [8.398, 3.366, 11.021], [6.904, 3.063, 10.437], [1.77, 10.483, 5.842], [5.759, 2.565, 7.63], [7.138, 2.342, 18.28], [4.339, 2.494, 23.47], [0.338, 9.498, 21.882], [6.437, 9.195, 17.952], [5.196, 10.428, 15.554], [6.904, 9.356, 15.75], [7.004, 7.744, 22.367], [1.285, 9.466, 18.249], [4.341, 5.993, 23.469], [3.195, 0.745, 23.892], [9.65, 0.91, 19.672], [5.638, 7.743, 23.839], [1.443, 7.729, 20.204], [0.34, 5.996, 21.881], [5.589, 9.497, 21.883], [9.636, 2.899, 17.892], [0.386, 4.244, 23.836], [8.114, 2.494, 22.078], [8.117, 5.995, 22.076], [2.637, 0.57, 18.484], [9.189, 6.069, 18.062], [6.495, 7.776, 20.17], [1.123, 0.64, 14.171], [5.555, 9.638, 19.663], [5.866, 8.019, 14.467], [1.602, 0.69, 20.258], [8.445, 4.245, 23.889], [0.115, 6.058, 19.732], [5.586, 2.496, 21.883], [3.197, 7.746, 23.891], [3.664, 7.652, 16.495], [3.686, 9.295, 19.172], [0.335, 2.494, 21.879], [9.59, 2.494, 23.466], [3.194, 4.245, 23.894], [9.361, 7.715, 20.034], [5.636, 4.244, 23.839], [9.593, 9.494, 23.47], [6.716, 0.662, 20.305], [9.59, 5.994, 23.467], [0.388, 0.746, 23.838], [8.11, 4.26, 18.278], [1.754, 4.245, 22.366], [2.867, 9.496, 22.079], [5.8, 2.434, 19.758], [5.589, 5.994, 21.882], [7.808, 7.612, 16.446], [9.512, 4.311, 19.93], [1.229, 6.323, 17.909], [8.447, 0.747, 23.894], [4.341, 9.495, 23.468], [7.004, 0.745, 22.368], [6.589, 6.014, 18.247], [0.003, 9.472, 19.79], [7.908, 7.738, 18.526], [7.204, 4.216, 16.412], [2.864, 2.496, 22.081], [2.868, 5.994, 22.079], [5.413, 5.77, 19.815], [5.637, 0.746, 23.841], [1.753, 0.744, 22.364], [2.611, 7.845, 18.197], [6.88, 4.235, 20.193], [8.116, 9.495, 22.086], [1.755, 7.745, 22.365], [4.574, 1.128, 18.818], [8.446, 7.742, 23.893], [0.388, 7.746, 23.837], [7.003, 4.245, 22.365], [1.534, 4.382, 20.153], [8.868, 0.996, 17.738], [0.271, 2.675, 19.718], [4.551, 3.963, 19.24], [8.272, 9.369, 14.287], [10.295, 0.652, 16.36], [3.653, 9.116, 14.716], [5.926, 6.064, 15.901], [9.255, 1.064, 13.894], [9.064, 9.432, 18.21], [3.766, 6.438, 19.041], [1.775, 2.397, 18.31], [2.742, 4.443, 17.898], [2.55, 0.365, 16.417], [10.131, 7.103, 15.898], [2.854, 4.132, 13.898], [7.612, 8.08, 12.522], [4.049, 4.407, 15.825], [7.668, 0.741, 16.151], [1.108, 8.874, 15.513], [5.84, 2.232, 15.933], [8.793, 6.059, 14.148], [6.935, 1.923, 13.834]]}, "structure_after_r2SCAN": {"cell_angstrom": [10.5, 10.5, 29.0], "elements": "Si O Si O O Si Si O Si O O O O Si O Si O O O O Si O Si O O Si Si Si O O O O Si O O Si O O O Si O O O Si O Si O O O O O O O Si Si O O O O O O O Si Si Si O Si O O Si O O O Hf O O O Hf Hf O Hf O O O O O O O O O O Hf O O O Hf O O O Hf O O O O O Hf O O O Hf O Hf O Hf Hf O Hf O O O O O Hf Hf O Hf Hf O O O Hf O Hf Hf O O Hf O O O Hf O Hf Hf O O O La La La O O O La O La La La O O O La O O", "tags": "00001100011011111111101000011110101011010100110101001100111000000000110012211121221212212221111111212211222122122122121112221111221221122122211111111111111111111111", "positions_angstrom": [[4.75, 7.036, 8.453], [2.42, 5.132, 5.707], [0.911, 1.338, 5.972], [9.968, 1.146, 5.203], [5.607, 2.934, 11.393], [7.283, 5.61, 9.066], [4.015, 5.354, 6.085], [6.361, 6.863, 8.663], [9.177, 10.267, 5.636], [10.216, 8.416, 9.538], [6.094, 8.92, 10.648], [8.077, 5.046, 7.806], [0.558, 5.59, 14.549], [5.06, 10.096, 10.79], [6.386, 4.379, 9.577], [1.034, 0.739, 15.172], [2.445, 4.812, 10.359], [1.064, 9.802, 11.242], [4.77, 0.496, 9.43], [2.262, 8.614, 9.199], [1.364, 4.699, 9.159], [4.184, 5.686, 7.694], [2.279, 8.833, 10.816], [8.884, 2.545, 7.918], [4.571, 6.675, 5.297], [6.017, 2.934, 6.06], [1.333, 4.062, 6.301], [5.406, 1.985, 12.682], [2.155, 7.341, 11.468], [9.127, 3.736, 14.097], [3.607, 9.547, 11.36], [9.097, 10.41, 7.276], [9.349, 4.595, 10.8], [2.568, 8.235, 5.316], [5.481, 0.459, 12.115], [8.727, 3.839, 6.944], [8.967, 9.718, 11.605], [6.992, 1.646, 9.55], [7.56, 3.459, 5.855], [9.712, 5.17, 13.72], [10.188, 4.301, 6.307], [4.058, 2.31, 13.482], [1.618, 2.688, 5.466], [0.97, 7.788, 8.669], [1.047, 6.214, 8.732], [10.095, 9.758, 10.501], [4.386, 8.223, 7.393], [10.176, 5.02, 12.104], [6.209, 0.022, 7.312], [9.873, 0.646, 9.663], [0.701, 8.116, 7.134], [10.209, 9.089, 5.116], [-0.044, 4.103, 9.714], [3.207, 6.102, 11.087], [6.171, 10.5, 5.682], [0.667, 1.459, 7.572], [8.403, 5.861, 10.265], [3.759, 5.53, 12.463], [4.153, 6.844, 9.961], [5.818, 1.536, 5.22], [7.659, 10.104, 5.106], [1.819, 3.884, 7.822], [4.148, 8.184, 5.77], [5.887, 1.155, 8.421], [1.2, 8.951, 5.83], [4.926, 4.071, 5.667], [9.696, 1.158, 8.162], [5.078, 9.391, 5.18], [8.308, 3.348, 11.06], [6.838, 3.049, 10.375], [1.77, 10.483, 5.842], [5.759, 2.565, 7.63], [6.948, 2.623, 17.933], [4.105, 2.802, 23.093], [0.105, 9.806, 21.505], [6.28, 9.503, 17.611], [5.013, 10.657, 15.276], [6.726, 9.604, 15.478], [6.771, 8.052, 21.99], [1.112, 9.785, 17.785], [4.108, 6.3, 23.092], [2.962, 1.052, 23.515], [9.448, 1.184, 19.281], [5.404, 8.05, 23.462], [1.238, 8.072, 19.828], [0.107, 6.304, 21.504], [5.355, 9.804, 21.506], [9.414, 3.216, 17.53], [0.152, 4.552, 23.459], [7.881, 2.802, 21.701], [7.883, 6.302, 21.699], [2.438, 0.898, 18.11], [8.961, 6.363, 17.727], [6.285, 8.082, 19.812], [1.013, 1.784, 13.919], [5.358, 9.924, 19.305], [5.713, 8.275, 14.156], [1.395, 0.953, 19.878], [8.211, 4.552, 23.512], [-0.124, 6.364, 19.357], [5.352, 2.803, 21.506], [2.963, 8.053, 23.514], [3.338, 7.929, 16.094], [3.494, 9.627, 18.795], [0.102, 2.801, 21.502], [9.357, 2.801, 23.089], [2.961, 4.553, 23.517], [9.155, 8.044, 19.678], [5.403, 4.551, 23.462], [9.359, 9.801, 23.093], [6.477, 0.966, 19.937], [9.356, 6.301, 23.09], [0.155, 1.053, 23.462], [7.878, 4.576, 17.885], [1.52, 4.552, 21.989], [2.633, 9.803, 21.702], [5.583, 2.744, 19.382], [5.355, 6.302, 21.505], [7.579, 7.833, 16.112], [9.271, 4.616, 19.579], [0.983, 6.697, 17.569], [8.213, 1.054, 23.517], [4.107, 9.802, 23.091], [6.77, 1.052, 21.991], [6.356, 6.335, 17.893], [-0.163, 9.767, 19.381], [7.713, 8.01, 18.178], [6.854, 4.51, 16.098], [2.63, 2.803, 21.704], [2.634, 6.301, 21.702], [5.186, 6.05, 19.441], [5.403, 1.054, 23.464], [1.52, 1.051, 21.987], [2.407, 8.147, 17.867], [6.653, 4.532, 19.818], [7.882, 9.802, 21.708], [1.522, 8.052, 21.988], [4.384, 1.469, 18.358], [8.213, 8.049, 23.516], [0.154, 8.053, 23.46], [6.769, 4.552, 21.988], [1.291, 4.699, 19.783], [8.689, 1.306, 17.362], [0.025, 2.997, 19.353], [4.343, 4.264, 18.813], [8.263, 9.545, 14.176], [10.13, 1.059, 15.953], [3.484, 9.439, 14.312], [5.556, 6.291, 15.572], [8.916, 1.502, 13.728], [8.94, 9.677, 17.733], [3.553, 6.729, 18.665], [1.536, 2.71, 17.982], [2.449, 4.769, 17.511], [2.42, 0.908, 16.039], [9.918, 7.808, 15.444], [2.412, 3.938, 13.673], [7.478, 8.193, 12.383], [3.778, 4.428, 15.546], [7.464, 1.014, 15.826], [1.002, 9.646, 14.733], [5.475, 2.458, 15.769], [8.743, 6.5, 13.77], [6.641, 2.214, 13.668]]}, "run_times": ["melt and quench of 2 cells with the learned potential PET-MAD, 64 runs (164 atoms): 2,375 to 5,383 s each on 4 vCPUs (AMD EPYC, Intel Xeon).", "r²SCAN relaxation, 128 runs (164 atoms): 133 to 978 s each on 16 vCPUs (AMD EPYC, Intel Xeon).", "HSE06 single point, 4 runs (164 atoms): 462 to 799 s each on 16 vCPUs (AMD EPYC, Intel Xeon)."]}